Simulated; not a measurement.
{"material": "amorphous Sr₀.₈Al₀.₂O₀.₆₇N₀.₂₉ on GaAs", "family": "amorphous insulators on silicon, germanium and other cubic channels", "design": {"channel": "GaAs", "host": "Sr", "guest": "Al", "share": 0.2, "nitrogen": 0.3}, "what": "one periodic stack of amorphous Sr₀.₈Al₀.₂O₀.₆₇N₀.₂₉ and GaAs(001), with two interfaces", "formula": "Al14Ga48Sr56As40N24O53", "method": "A stack is periodic, with two abrupt interfaces on GaAs(001), and has no native oxide, interlayer, hydrogen or fixed charge. Both of the channel's faces end in Ga. The insulator has just enough extra anions to take the electrons of the faces' cut bonds. The insulator was melted and quenched between the faces by the learned potential PET-MAD, with every mass set to 25 u, under restraints that keep the channel whole, its back bonds free of anions, the anions apart and the film unpolarised. Then r²SCAN relaxed it for up to about eight steps at one k-point, with the channel's inner planes held, and lined up the two sides by the potentials at their atoms. The insulator's edges are medians over 5 cells of the glass alone, which PET-MAD quenched and r²SCAN relaxed. They are from PBE0 with 1/ε∞ of exact exchange, in one snapshot of PET-MAD's zero-point and 300 K vibrations. The channel's edges are HSE06's at r²SCAN's lattice, with the valence edge raised as spin–orbit coupling raises r²SCAN's. The code is our DFT code, but for the channel's lattice and spin–orbit shift and the glass's ε∞, which are VASP's.", "check_against_measurements": {"summary": "This method failed its check, against internal photoemission from one group on 12 channels and photoemission from seven groups on silicon. Between channels, a change in the insulator's conduction edge over the channel's valence edge was 0.68 eV off (root mean square), where 0.5 was allowed and predicting no change gives 0.70. A change of insulator was 0.69 eV off for electrons, against 0.64, and 0.87 for holes, against 0.92. Without silica, both were about twice as far off as predicting no change. Against internal photoemission, the conduction edges of insulators other than silica lay 0.5 eV too low on silicon, on average, and 0.5 eV too high on germanium. Barriers for holes were 0.7 eV too high on average, and Al₂O₃'s and HfO₂'s on silicon 0.9 to 2.3 eV too high. Nine of the alloy channels weren't compared, SiGe among them. The channel's gap, which the barrier for electrons subtracts, is unchecked, as are the density, the permittivity and the bonds.", "properties": {}}, "caveats": ["The potential feels no long-range field, and it sets where the ions near the interface end up, and so the interface's dipole. Melting eight pairs again in r²SCAN moved their mean barriers by up to 0.7 eV, and the standard errors leave that out.", "A stack has a gap if r²SCAN gives it over 0.3 eV at its one k-point. The others are averaged in, and the mean is unsound if they are the majority.", "By our own rule, a cell is partly crystallised if its cations' strongest Bragg peak is over half a perfect crystal's. Glassy ones have 0.15 to 0.4 of it, and some lie between.", "The hybrid's gaps of these glasses can miss those of real films by about 2 eV either way. Silica's is 9.9 eV against a measured 8.9 (Afanas'ev and Stesmans, 2000)."], "this_stack": {"electron_barrier_ev": null, "hole_barrier_ev": null, "r2scan_gap_at_one_k_point_ev": 0.027}, "mean_of_all_stacks": {"electron_barrier_ev": null, "hole_barrier_ev": null, "percent_with_a_gap": 10.0}, "partly_crystallised": false, "strongest_bragg_peak_of_the_cations": 0.26, "mean_atom_of_the_channel_faces": {"bonds_to_insulator_anions": 1.688, "bonds_to_insulator_cations": 0.062, "bonds_along_the_face": 0.0, "share_with_under_four_bonds": 0.312}, "largest_force_left_ev_angstrom": 0.429, "quench_ps": 13.8, "structure_from_learned_potential": {"lattice_angstrom": [[11.336, 0.0, 0.0], [0.0, 11.336, 0.0], [0.0, 0.0, 38.31]], "sites_fractional": [["Ga", 0.9617, 0.9669, 0.3614], ["Ga", 0.2602, 0.2826, 0.3791], ["Ga", 0.9812, 0.4806, 0.3652], ["Ga", 0.248, 0.7755, 0.3704], ["Ga", 0.4719, 0.0111, 0.3698], ["Ga", 0.7666, 0.2816, 0.3769], ["Ga", 0.4802, 0.4375, 0.3641], ["Ga", 0.7773, 0.7748, 0.3777], ["As", 0.1345, 0.3796, 0.3327], ["As", 0.3589, 0.1397, 0.3334], ["As", 0.1241, 0.8787, 0.3302], ["As", 0.3749, 0.6193, 0.3378], ["As", 0.6401, 0.3712, 0.3303], ["As", 0.867, 0.1322, 0.3346], ["As", 0.6252, 0.8835, 0.3376], ["As", 0.8712, 0.6338, 0.3346], ["Ga", 0.0039, 0.2507, 0.2973], ["Ga", 0.2531, 0.0069, 0.2948], ["Ga", 0.9971, 0.7459, 0.2953], ["Ga", 0.2507, 0.5013, 0.2953], ["Ga", 0.499, 0.2486, 0.2959], ["Ga", 0.7486, 0.0015, 0.2968], ["Ga", 0.505, 0.7533, 0.2982], ["Ga", 0.7544, 0.5079, 0.2951], ["As", 0.125, 0.125, 0.2589], ["As", 0.375, 0.375, 0.2589], ["As", 0.125, 0.625, 0.2589], ["As", 0.375, 0.875, 0.2589], ["As", 0.625, 0.125, 0.2589], ["As", 0.875, 0.375, 0.2589], ["As", 0.625, 0.625, 0.2589], ["As", 0.875, 0.875, 0.2589], ["Ga", 0.0, 0.0, 0.2219], ["Ga", 0.25, 0.25, 0.2219], ["Ga", 0.0, 0.5, 0.2219], ["Ga", 0.25, 0.75, 0.2219], ["Ga", 0.5, 0.0, 0.2219], ["Ga", 0.75, 0.25, 0.2219], ["Ga", 0.5, 0.5, 0.2219], ["Ga", 0.75, 0.75, 0.2219], ["As", 0.125, 0.375, 0.1849], ["As", 0.375, 0.125, 0.1849], ["As", 0.125, 0.875, 0.1849], ["As", 0.375, 0.625, 0.1849], ["As", 0.625, 0.375, 0.1849], ["As", 0.875, 0.125, 0.1849], ["As", 0.625, 0.875, 0.1849], ["As", 0.875, 0.625, 0.1849], ["Ga", 0.0, 0.25, 0.148], ["Ga", 0.25, 0.0, 0.148], ["Ga", 0.0, 0.75, 0.148], ["Ga", 0.25, 0.5, 0.148], ["Ga", 0.5, 0.25, 0.148], ["Ga", 0.75, 0.0, 0.148], ["Ga", 0.5, 0.75, 0.148], ["Ga", 0.75, 0.5, 0.148], ["As", 0.125, 0.125, 0.111], ["As", 0.375, 0.375, 0.111], ["As", 0.125, 0.625, 0.111], ["As", 0.375, 0.875, 0.111], ["As", 0.625, 0.125, 0.111], ["As", 0.875, 0.375, 0.111], ["As", 0.625, 0.625, 0.111], ["As", 0.875, 0.875, 0.111], ["Ga", 0.0043, 0.9983, 0.0733], ["Ga", 0.2558, 0.2466, 0.0739], ["Ga", 0.9932, 0.5084, 0.074], ["Ga", 0.2458, 0.7545, 0.0731], ["Ga", 0.4995, 0.0, 0.074], ["Ga", 0.7489, 0.2531, 0.0753], ["Ga", 0.4995, 0.5004, 0.0741], ["Ga", 0.749, 0.7498, 0.0734], ["As", 0.1265, 0.3789, 0.0366], ["As", 0.3833, 0.1258, 0.0335], ["As", 0.1268, 0.8789, 0.0313], ["As", 0.386, 0.6395, 0.0352], ["As", 0.6237, 0.3718, 0.035], ["As", 0.8745, 0.1292, 0.0386], ["As", 0.6263, 0.8804, 0.0365], ["As", 0.8762, 0.6347, 0.033], ["Ga", 0.9955, 0.248, 0.0018], ["Ga", 0.2757, 0.9881, 0.9953], ["Ga", 0.9731, 0.7986, 0.9899], ["Ga", 0.2574, 0.511, 0.0051], ["Ga", 0.5391, 0.2183, 0.9963], ["Ga", 0.7558, 0.0027, 0.9998], ["Ga", 0.4985, 0.7819, 0.9947], ["Ga", 0.747, 0.4996, 0.0003], ["N", 0.1634, 0.2659, 0.4186], ["Sr", 0.9735, 0.7137, 0.4339], ["Al", 0.2839, 0.9467, 0.6882], ["O", 0.9837, 0.354, 0.6949], ["Al", 0.6924, 0.7753, 0.4603], ["Sr", 0.766, 0.7416, 0.9448], ["N", 0.812, 0.7172, 0.4872], ["O", 0.4799, 0.238, 0.4714], ["Sr", 0.893, 0.9168, 0.5017], ["O", 0.5214, 0.2686, 0.5991], ["O", 0.3371, 0.086, 0.7143], ["O", 0.6365, 0.6286, 0.5394], ["O", 0.8438, 0.2425, 0.7951], ["O", 0.7434, 0.3381, 0.8739], ["Sr", 0.7109, 0.542, 0.8874], ["Sr", 0.8132, 0.0786, 0.6824], ["Sr", 0.0198, 0.2924, 0.89], ["Sr", 0.3075, 0.3176, 0.5961], ["Sr", 0.5579, 0.2286, 0.5343], ["Sr", 0.4833, 0.614, 0.8206], ["O", 0.2787, 0.0018, 0.4776], ["O", 0.4897, 0.5125, 0.8871], ["Sr", 0.5062, 0.5534, 0.4955], ["O", 0.8686, 0.709, 0.8878], ["O", 0.5758, 0.4305, 0.7308], ["O", 0.6446, 0.8319, 0.6099], ["Sr", 0.9939, 0.7279, 0.5626], ["Sr", 0.8604, 0.3334, 0.5166], ["Al", 0.0403, 0.4732, 0.7213], ["O", 0.0056, 0.1244, 0.5313], ["Al", 0.1512, 0.0178, 0.6167], ["O", 0.1159, 0.8908, 0.5931], ["O", 0.0445, 0.5979, 0.6904], ["Sr", 0.4793, 0.0561, 0.9313], ["N", 0.6304, 0.0747, 0.718], ["Sr", 0.18, 0.9726, 0.5345], ["Sr", 0.519, 0.0075, 0.8152], ["Sr", 0.5372, 0.035, 0.6133], ["Sr", 0.5051, 0.7403, 0.4042], ["Sr", 0.5329, 0.3195, 0.8591], ["O", 0.6476, 0.6838, 0.7216], ["O", 0.2308, 0.0476, 0.9521], ["Sr", 0.8803, 0.0873, 0.5871], ["O", 0.2033, 0.7417, 0.4158], ["Sr", 0.9145, 0.4824, 0.6507], ["N", 0.0241, 0.7155, 0.9501], ["N", 0.1663, 0.0061, 0.6621], ["Sr", 0.2711, 0.571, 0.6887], ["N", 0.1441, 0.1571, 0.595], ["O", 0.0504, 0.5209, 0.41], ["N", 0.7533, 0.4909, 0.9529], ["N", 0.9021, 0.362, 0.39], ["N", 0.9783, 0.5199, 0.7637], ["Al", 0.5176, 0.2352, 0.4248], ["N", 0.8945, 0.5355, 0.5443], ["Sr", 0.2671, 0.2475, 0.4777], ["Sr", 0.6563, 0.2365, 0.7603], ["O", 0.717, 0.4004, 0.6304], ["N", 0.3179, 0.4558, 0.8224], ["O", 0.0, 0.8233, 0.8004], ["O", 0.2675, 0.5134, 0.9571], ["Sr", 0.7622, 0.1312, 0.8519], ["Sr", 0.2681, 0.7735, 0.4748], ["Sr", 0.1855, 0.5927, 0.7858], ["Sr", 0.7311, 0.5621, 0.5893], ["O", 0.3868, 0.8833, 0.9745], ["Sr", 0.8193, 0.7721, 0.8304], ["Sr", 0.0063, 0.0287, 0.9394], ["Al", 0.5254, 0.5821, 0.7226], ["O", 0.6496, 0.1096, 0.9749], ["O", 0.5553, 0.7067, 0.9565], ["O", 0.2918, 0.5626, 0.4778], ["N", 0.711, 0.701, 0.4162], ["Sr", 0.2841, 0.2017, 0.8404], ["Sr", 0.569, 0.7672, 0.6662], ["O", 0.0873, 0.8059, 0.5069], ["O", 0.7051, 0.463, 0.493], ["O", 0.5366, 0.1037, 0.8725], ["N", 0.2421, 0.8239, 0.719], ["Sr", 0.0175, 0.7592, 0.7411], ["Sr", 0.2391, 0.7487, 0.9451], ["Sr", 0.7662, 0.4684, 0.4343], ["Sr", 0.6332, 0.8385, 0.5429], ["Sr", 0.7702, 0.2578, 0.9367], ["O", 0.8913, 0.1219, 0.8977], ["Sr", 0.2539, 0.5025, 0.8868], ["O", 0.0239, 0.511, 0.8985], ["N", 0.4006, 0.6173, 0.7516], ["Sr", 0.2495, 0.2631, 0.9539], ["O", 0.2301, 0.2933, 0.8937], ["Sr", 0.5036, 0.4983, 0.95], ["O", 0.4743, 0.2672, 0.9539], ["Sr", 0.4947, 0.0058, 0.4781], ["N", 0.4097, 0.3514, 0.3989], ["O", 0.4824, 0.2149, 0.7993], ["N", 0.2248, 0.3958, 0.8129], ["N", 0.4882, 0.0736, 0.4144], ["N", 0.1999, 0.3281, 0.5351], ["Al", 0.3609, 0.7779, 0.7516], ["O", 0.1521, 0.7214, 0.8853], ["O", 0.868, 0.9428, 0.6367], ["Sr", 0.9927, 0.498, 0.9616], ["N", 0.8919, 0.8853, 0.3965], ["O", 0.4666, 0.9042, 0.7494], ["Sr", 0.7227, 0.0415, 0.4155], ["Sr", 0.0593, 0.2969, 0.7793], ["Sr", 0.8605, 0.4362, 0.8247], ["O", 0.8704, 0.701, 0.6194], ["O", 0.305, 0.8052, 0.7964], ["O", 0.4821, 0.582, 0.6774], ["Al", 0.8007, 0.8389, 0.6097], ["O", 0.1892, 0.4179, 0.7309], ["Sr", 0.9279, 0.0249, 0.7838], ["O", 0.9821, 0.3846, 0.4664], ["O", 0.7142, 0.1425, 0.6282], ["Al", 0.483, 0.0171, 0.7142], ["O", 0.4395, 0.9378, 0.6733], ["Al", 0.0126, 0.6701, 0.9027], ["O", 0.744, 0.2544, 0.5643], ["Sr", 0.5246, 0.3769, 0.6651], ["Sr", 0.024, 0.8261, 0.6596], ["N", 0.8589, 0.9106, 0.9735], ["O", 0.834, 0.8834, 0.5649], ["Al", 0.025, 0.3582, 0.4232], ["Sr", 0.1027, 0.5002, 0.5079], ["O", 0.7043, 0.9341, 0.4691], ["O", 0.3111, 0.3747, 0.6555], ["Sr", 0.2476, 0.9984, 0.7644], ["O", 0.5254, 0.0266, 0.5455], ["Al", 0.7744, 0.5901, 0.5147], ["N", 0.7035, 0.5838, 0.8177], ["N", 0.6762, 0.263, 0.4168], ["Sr", 0.1838, 0.2368, 0.6824], ["Sr", 0.7582, 0.5428, 0.7548], ["Al", 0.1073, 0.2174, 0.5528], ["O", 0.3637, 0.8855, 0.3825], ["Sr", 0.1524, 0.8704, 0.838], ["Sr", 0.6928, 0.8807, 0.7477], ["N", 0.1306, 0.0995, 0.8078], ["O", 0.5289, 0.7576, 0.4684], ["Sr", 0.3815, 0.3736, 0.7609], ["N", 0.0049, 0.265, 0.9552], ["Sr", 0.2555, 0.5206, 0.4186], ["Sr", 0.2466, 0.0287, 0.4172], ["O", 0.8952, 0.9212, 0.7254], ["O", 0.7237, 0.9603, 0.8086], ["Al", 0.6797, 0.2726, 0.606]]}, "structure_after_r2scan": {"lattice_angstrom": [[11.336, 0.0, 0.0], [0.0, 11.336, 0.0], [0.0, 0.0, 38.31]], "sites_fractional": [["Ga", 0.967, 0.966, 0.3617], ["Ga", 0.2635, 0.2681, 0.378], ["Ga", 0.9837, 0.4729, 0.368], ["Ga", 0.2541, 0.7629, 0.368], ["Ga", 0.4719, 0.9998, 0.3695], ["Ga", 0.7653, 0.27, 0.3754], ["Ga", 0.4998, 0.4484, 0.3797], ["Ga", 0.7896, 0.7747, 0.3787], ["As", 0.1369, 0.3773, 0.3333], ["As", 0.3633, 0.1332, 0.3327], ["As", 0.1262, 0.8761, 0.33], ["As", 0.3746, 0.6121, 0.3368], ["As", 0.6326, 0.3728, 0.333], ["As", 0.8681, 0.1274, 0.3339], ["As", 0.629, 0.8782, 0.337], ["As", 0.8749, 0.6278, 0.3361], ["Ga", 0.0043, 0.2514, 0.2977], ["Ga", 0.2528, 0.0049, 0.2946], ["Ga", 0.9965, 0.7443, 0.2959], ["Ga", 0.2509, 0.5019, 0.2956], ["Ga", 0.5011, 0.2516, 0.2971], ["Ga", 0.7474, 0.9993, 0.2964], ["Ga", 0.4999, 0.748, 0.299], ["Ga", 0.7493, 0.5029, 0.2968], ["As", 0.125, 0.125, 0.2589], ["As", 0.375, 0.375, 0.2589], ["As", 0.125, 0.625, 0.2589], ["As", 0.375, 0.875, 0.2589], ["As", 0.625, 0.125, 0.2589], ["As", 0.875, 0.375, 0.2589], ["As", 0.625, 0.625, 0.2589], ["As", 0.875, 0.875, 0.2589], ["Ga", 0.0, 0.0, 0.2219], ["Ga", 0.25, 0.25, 0.2219], ["Ga", 0.0, 0.5, 0.2219], ["Ga", 0.25, 0.75, 0.2219], ["Ga", 0.5, 0.0, 0.2219], ["Ga", 0.75, 0.25, 0.2219], ["Ga", 0.5, 0.5, 0.2219], ["Ga", 0.75, 0.75, 0.2219], ["As", 0.125, 0.375, 0.1849], ["As", 0.375, 0.125, 0.1849], ["As", 0.125, 0.875, 0.1849], ["As", 0.375, 0.625, 0.1849], ["As", 0.625, 0.375, 0.1849], ["As", 0.875, 0.125, 0.1849], ["As", 0.625, 0.875, 0.1849], ["As", 0.875, 0.625, 0.1849], ["Ga", 0.0, 0.25, 0.148], ["Ga", 0.25, 0.0, 0.148], ["Ga", 0.0, 0.75, 0.148], ["Ga", 0.25, 0.5, 0.148], ["Ga", 0.5, 0.25, 0.148], ["Ga", 0.75, 0.0, 0.148], ["Ga", 0.5, 0.75, 0.148], ["Ga", 0.75, 0.5, 0.148], ["As", 0.125, 0.125, 0.111], ["As", 0.375, 0.375, 0.111], ["As", 0.125, 0.625, 0.111], ["As", 0.375, 0.875, 0.111], ["As", 0.625, 0.125, 0.111], ["As", 0.875, 0.375, 0.111], ["As", 0.625, 0.625, 0.111], ["As", 0.875, 0.875, 0.111], ["Ga", 0.0045, 0.9967, 0.0733], ["Ga", 0.2543, 0.2464, 0.0738], ["Ga", 0.9991, 0.5014, 0.0728], ["Ga", 0.2501, 0.7496, 0.0723], ["Ga", 0.5003, 0.9977, 0.0745], ["Ga", 0.7503, 0.2516, 0.0755], ["Ga", 0.4992, 0.5, 0.0737], ["Ga", 0.7489, 0.7482, 0.0733], ["As", 0.133, 0.3741, 0.0356], ["As", 0.3806, 0.1199, 0.0352], ["As", 0.1205, 0.8702, 0.0321], ["As", 0.3819, 0.6276, 0.0349], ["As", 0.6212, 0.3665, 0.0363], ["As", 0.8698, 0.1225, 0.0396], ["As", 0.6213, 0.8744, 0.0372], ["As", 0.8738, 0.6302, 0.0334], ["Ga", 0.9916, 0.2476, 0.0045], ["Ga", 0.2693, 0.9815, 0.9976], ["Ga", 0.9641, 0.7878, 0.9906], ["Ga", 0.2176, 0.5455, 0.0006], ["Ga", 0.534, 0.2128, 0.9981], ["Ga", 0.7496, 0.9962, 0.0012], ["Ga", 0.4877, 0.7727, 0.9964], ["Ga", 0.7387, 0.497, 0.0006], ["N", 0.1553, 0.2351, 0.4142], ["Sr", 0.9792, 0.7109, 0.4379], ["Al", 0.2741, 0.9163, 0.6872], ["O", 0.9705, 0.3201, 0.6974], ["Al", 0.6931, 0.776, 0.4614], ["Sr", 0.7566, 0.74, 0.9439], ["N", 0.8052, 0.7261, 0.4929], ["O", 0.4779, 0.2227, 0.4721], ["Sr", 0.8819, 0.9319, 0.5001], ["O", 0.5082, 0.244, 0.6014], ["O", 0.3227, 0.055, 0.7136], ["O", 0.6337, 0.5984, 0.5369], ["O", 0.8311, 0.2173, 0.7972], ["O", 0.7317, 0.3208, 0.8752], ["Sr", 0.7023, 0.5272, 0.8879], ["Sr", 0.8022, 0.0486, 0.6818], ["Sr", 0.0122, 0.2811, 0.8921], ["Sr", 0.2976, 0.2943, 0.5993], ["Sr", 0.5298, 0.2036, 0.536], ["Sr", 0.4701, 0.5929, 0.8197], ["O", 0.2737, 0.9918, 0.4747], ["O", 0.4828, 0.5002, 0.8868], ["Sr", 0.5065, 0.5326, 0.4888], ["O", 0.8564, 0.7001, 0.8868], ["O", 0.5652, 0.4067, 0.7319], ["O", 0.6364, 0.8105, 0.6096], ["Sr", 0.9672, 0.719, 0.5502], ["Sr", 0.8414, 0.3147, 0.5074], ["Al", 0.0281, 0.4438, 0.7221], ["O", 0.9968, 0.1105, 0.5319], ["Al", 0.1319, 0.0094, 0.6147], ["O", 0.1016, 0.889, 0.5876], ["O", 0.0334, 0.5627, 0.6894], ["Sr", 0.4625, 0.0503, 0.9344], ["N", 0.6157, 0.0504, 0.7177], ["Sr", 0.1722, 0.9629, 0.5292], ["Sr", 0.5067, 0.9898, 0.8166], ["Sr", 0.5294, 0.0073, 0.6134], ["Sr", 0.5147, 0.7296, 0.4021], ["Sr", 0.5201, 0.3052, 0.8601], ["O", 0.6365, 0.6599, 0.7226], ["O", 0.2247, 0.0487, 0.9557], ["Sr", 0.8704, 0.0718, 0.5867], ["O", 0.2041, 0.7307, 0.4136], ["Sr", 0.9093, 0.4386, 0.6508], ["N", 0.0112, 0.7121, 0.9489], ["N", 0.1632, 0.9743, 0.6585], ["Sr", 0.2603, 0.5414, 0.6907], ["N", 0.1056, 0.1598, 0.601], ["O", 0.0473, 0.5043, 0.4141], ["N", 0.745, 0.4864, 0.9537], ["N", 0.8995, 0.352, 0.3907], ["N", 0.9664, 0.4948, 0.7641], ["Al", 0.5127, 0.2229, 0.4242], ["N", 0.8958, 0.5128, 0.5364], ["Sr", 0.2583, 0.2309, 0.4737], ["Sr", 0.6448, 0.212, 0.7601], ["O", 0.7087, 0.3779, 0.6302], ["N", 0.3071, 0.4383, 0.8239], ["O", 0.9932, 0.7951, 0.7983], ["O", 0.2677, 0.5068, 0.9535], ["Sr", 0.7517, 0.1137, 0.8542], ["Sr", 0.2725, 0.761, 0.4716], ["Sr", 0.1653, 0.5751, 0.7891], ["Sr", 0.7404, 0.525, 0.5842], ["O", 0.3772, 0.8761, 0.9763], ["Sr", 0.8108, 0.7473, 0.8283], ["Sr", 0.0016, 0.0248, 0.9424], ["Al", 0.5142, 0.5581, 0.7231], ["O", 0.6424, 0.103, 0.9769], ["O", 0.5491, 0.7042, 0.9576], ["O", 0.2877, 0.5494, 0.4773], ["N", 0.7214, 0.7079, 0.4179], ["Sr", 0.273, 0.1855, 0.8418], ["Sr", 0.563, 0.7374, 0.6649], ["O", 0.0793, 0.8039, 0.4989], ["O", 0.712, 0.4658, 0.4824], ["O", 0.519, 0.0863, 0.8742], ["N", 0.2292, 0.7965, 0.7189], ["Sr", 0.004, 0.7401, 0.7373], ["Sr", 0.2272, 0.7417, 0.9446], ["Sr", 0.7457, 0.4752, 0.4228], ["Sr", 0.6231, 0.8126, 0.5408], ["Sr", 0.7618, 0.2484, 0.9387], ["O", 0.8828, 0.1121, 0.9], ["Sr", 0.2425, 0.4905, 0.8868], ["O", 0.0065, 0.5008, 0.8983], ["N", 0.389, 0.5921, 0.7519], ["Sr", 0.2437, 0.2686, 0.9568], ["O", 0.2222, 0.2792, 0.8957], ["Sr", 0.4908, 0.4944, 0.9511], ["O", 0.4681, 0.2629, 0.9564], ["Sr", 0.4897, 0.9942, 0.4758], ["N", 0.4029, 0.3309, 0.4007], ["O", 0.4758, 0.1948, 0.8009], ["N", 0.2122, 0.376, 0.814], ["N", 0.4873, 0.0608, 0.414], ["N", 0.2098, 0.2922, 0.5368], ["Al", 0.3488, 0.7515, 0.7517], ["O", 0.1407, 0.7065, 0.8846], ["O", 0.8631, 0.9153, 0.6362], ["Sr", 0.9805, 0.4923, 0.9618], ["N", 0.9018, 0.8851, 0.3979], ["O", 0.4524, 0.8799, 0.7501], ["Sr", 0.7177, 0.0323, 0.4127], ["Sr", 0.0531, 0.2756, 0.7807], ["Sr", 0.8498, 0.4122, 0.8254], ["O", 0.8669, 0.6806, 0.6119], ["O", 0.2943, 0.7792, 0.7967], ["O", 0.4714, 0.5558, 0.6781], ["Al", 0.7921, 0.819, 0.607], ["O", 0.1755, 0.3869, 0.7321], ["Sr", 0.9144, 0.0031, 0.7853], ["O", 0.0099, 0.3391, 0.4686], ["O", 0.7076, 0.1216, 0.6266], ["Al", 0.4696, 0.9895, 0.7138], ["O", 0.4307, 0.9055, 0.6738], ["Al", 0.0, 0.6606, 0.9019], ["O", 0.7251, 0.2481, 0.562], ["Sr", 0.5176, 0.3522, 0.6662], ["Sr", 0.0262, 0.7927, 0.6494], ["N", 0.8528, 0.9045, 0.9752], ["O", 0.8183, 0.8771, 0.5635], ["Al", 0.0252, 0.3352, 0.4231], ["Sr", 0.1079, 0.4667, 0.5081], ["O", 0.7005, 0.9356, 0.4683], ["O", 0.3019, 0.3494, 0.6586], ["Sr", 0.2349, 0.9711, 0.7642], ["O", 0.5059, 0.0004, 0.5469], ["Al", 0.7713, 0.5779, 0.5097], ["N", 0.6946, 0.5604, 0.8181], ["N", 0.6724, 0.2515, 0.4153], ["Sr", 0.1717, 0.2068, 0.6828], ["Sr", 0.7477, 0.5176, 0.7551], ["Al", 0.0959, 0.2024, 0.5548], ["O", 0.3677, 0.8734, 0.3817], ["Sr", 0.1405, 0.8508, 0.8371], ["Sr", 0.6769, 0.8585, 0.7483], ["N", 0.1238, 0.0728, 0.8099], ["O", 0.5308, 0.7514, 0.4692], ["Sr", 0.3685, 0.3523, 0.7631], ["N", 0.9949, 0.2612, 0.9575], ["Sr", 0.255, 0.5119, 0.4162], ["Sr", 0.237, 0.012, 0.4133], ["O", 0.8783, 0.9083, 0.7291], ["O", 0.7124, 0.938, 0.8102], ["Al", 0.6674, 0.2521, 0.6051]]}, "definitions": "The barrier for holes is the channel's valence edge less the insulator's, and that for electrons is the insulator's conduction edge less the channel's. By our own rule, the glass's valence edge passes over one filled level for every 20 anions, which in oxides usually puts it 0.2 to 0.7 eV under the highest, and with nitrogen can put it further. Its conduction edge passes over up to as many empty levels that are spread over fewer than ten atoms.", "notes_on_the_results": {"why_null": "Most of this design's stacks have no gap, so charge can cross their interfaces and pin the line-up. The mean barriers are left null, as are those of each stack with no gap."}, "run_times": ["r²SCAN and HSE06 on the channel's crystal in our DFT code (8 atoms): 46 s on 16 vCPUs (Intel Xeon).", "melt, quench and vibrations of the glass with PET-MAD, 6 runs (108 atoms): 1,659 to 2,059 s each on 4 vCPUs (AMD EPYC).", "r²SCAN relaxation of the glass in our DFT code, 5 runs (108 atoms): 147 to 1,600 s each on 16 vCPUs (AMD EPYC, Intel Xeon).", "levels of the glass in our DFT code, once with HSE06 and twice with dielectric-dependent PBE0, 5 runs (108 atoms): 513 to 756 s each on 16 vCPUs (Intel Xeon).", "r²SCAN relaxation of the glass in our DFT code, with no result: 1,129 s on 16 vCPUs (Intel Xeon).", "melt and quench of the insulator on the channel with PET-MAD, 10 runs (235 atoms): 746 to 1,341 s each on 16 vCPUs (AMD EPYC, Intel Xeon).", "r²SCAN relaxation of the stack in our DFT code, 10 runs (235 atoms): 489 to 1,813 s each on 16 vCPUs (AMD EPYC, Intel Xeon)."]}